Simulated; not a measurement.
{"material": "amorphous Zr₅₄Al₂₃Sc₂₃ oxide", "nominal_atomic_percent": {"Al": 8.3, "O": 63.9, "Sc": 8.3, "Zr": 19.49}, "how_its_cells_were_made": "The learned potential PET-MAD-S 1.6 cooled 6 melts of about 97 atoms (starting temperature 3500 to 4300 K) at 77 to 96 K/ps, with its pressure corrected to DFT's, to 45% of their starting temperature, and then to 300 K in a few ps. VASP, in r²SCAN+rVV10 without spin, then relaxed each glass's atoms and volume at 0 K. Springs kept the hot anions from pairing. So fast a quench leaves more disorder than a real glass has, and the composition may really crystallise or unmix.", "cell": "Number 3 of 6. One cell's values scatter about the glass's.", "atoms_in_the_cell": {"Al": 8, "O": 62, "Sc": 8, "Zr": 19}, "structure": {"method": "A learned potential's quench, last relaxed in r²SCAN+rVV10 by our DFT code.", "cubic_cell_side_angstrom": 10.465, "positions_angstrom": {"Al": [[3.57, 4.47, 4.79], [4.87, 8.14, 8.47], [2.25, 0.8, 0.73], [1.57, 9.69, 3.29], [9.3, 0.15, 2.23], [5.38, 10.38, 0.16], [7.53, 8.75, 8.81], [7.58, 7.69, 4.8]], "O": [[6.15, 9.13, 7.82], [5.69, 1.97, 2.52], [3.02, 6.1, 5.35], [7.74, 1.39, 4.33], [3.09, 4.33, 0.59], [1.74, 9.74, 1.47], [3.74, 8.39, 7.07], [5.21, 1.69, 5.22], [2.38, 0.47, 4.2], [7.35, 9.04, 3.63], [6.04, 3.98, 8.31], [8.44, 9.01, 5.85], [8.54, 6.45, 5.85], [4.92, 7.08, 3.03], [7.46, 4.07, 2.64], [0.91, 7.55, 6.19], [8.83, 1.68, 7.01], [3.53, 3.45, 8.59], [1.33, 9.26, 9.0], [9.87, 4.49, 4.13], [4.25, 8.97, 9.93], [7.92, 7.01, 8.36], [10.43, 6.88, 3.27], [2.68, 8.28, 3.45], [6.07, 7.04, 5.59], [5.6, 3.94, 0.71], [9.61, 1.86, 1.91], [10.31, 10.11, 3.58], [6.14, 1.43, 7.59], [0.12, 2.12, 4.96], [3.97, 1.07, 0.54], [7.57, 6.68, 3.25], [6.44, 1.43, 10.21], [6.83, 9.14, 10.32], [1.12, 1.28, 9.99], [2.08, 2.11, 1.94], [5.01, 9.53, 4.83], [3.48, 0.93, 7.15], [0.51, 10.36, 6.51], [9.35, 9.09, 1.24], [7.55, 3.98, 5.64], [0.19, 4.23, 1.61], [0.82, 2.34, 7.56], [9.13, 9.34, 8.52], [4.66, 4.21, 3.31], [2.06, 7.29, 0.66], [5.31, 6.44, 8.34], [9.08, 1.42, 9.59], [5.12, 4.41, 5.84], [2.62, 5.91, 8.73], [2.83, 3.27, 5.99], [2.04, 4.41, 3.74], [8.56, 4.35, 7.88], [5.31, 9.5, 1.82], [7.54, 6.37, 0.86], [4.76, 6.47, 0.63], [10.03, 6.45, 0.62], [8.33, 3.67, 10.44], [0.44, 4.32, 9.45], [0.12, 7.05, 8.75], [0.52, 4.91, 6.47], [7.58, 0.3, 1.89]], "Sc": [[6.14, 0.24, 3.58], [1.42, 5.38, 0.42], [5.12, 10.41, 6.59], [10.27, 2.73, 0.16], [8.9, 5.54, 9.56], [0.63, 2.99, 3.17], [6.37, 3.08, 4.33], [9.2, 0.4, 5.29]], "Zr": [[0.4, 8.29, 0.13], [6.0, 5.54, 2.09], [4.7, 2.76, 7.05], [3.98, 2.9, 1.73], [1.74, 4.08, 7.87], [7.36, 2.33, 1.32], [1.92, 1.28, 5.89], [0.01, 0.53, 8.4], [7.58, 2.42, 8.58], [9.16, 5.58, 2.41], [6.78, 5.51, 6.88], [0.96, 5.93, 4.69], [7.36, 8.46, 1.71], [4.22, 7.71, 4.86], [9.46, 3.54, 6.06], [3.79, 8.06, 1.51], [1.98, 7.67, 7.89], [9.49, 7.76, 7.02], [4.58, 4.96, 9.59]]}}, "density": {"method": "The volume that VASP's r²SCAN+rVV10 gave after the learned potential's quench.", "known_error": "It was 4% from the measured density (root mean square) in 45 oxide glasses and dense films.", "g_per_cm3": 4.78}, "thermal_conductivity": {"method": "Calculated by the harmonic theory of Allen and Feldman, in r²SCAN+rVV10 without spin, by our plane-wave PAW DFT code. That relaxed the cell's atoms again at its volume, to 0.003 eV/Å, and found its force constants by perturbation theory, at 500 eV and Γ. They were interpolated to 4×4×4 wavevectors, with the long-ranged forces of the Born charges. A mode's diffusivity sums its couplings to the others by the heat flux, and we gave that sum's delta function a Gaussian's standard deviation of 1.3 meV, which is four spacings of the lower half of the modes. The modes have Bose–Einstein statistics, and the structure is frozen at every temperature. Anharmonicity, the long free paths of sound waves, any electrons' heat and a film's interfaces are left out.", "known_error": "It usually reads low, and it failed its check on films. For about 55 bulk oxide glasses at room temperature, it gave a median 0.8 of the measured value, and 0.65 to 1.1 for eight in ten. About a quarter of those were measured as diffusivities, which we multiplied by our own heat capacities. For 19 oxide and nitride films the median was 0.8 too, but that range was 0.5 to 1.6, and it predicted the changes between one laboratory's films no better than assuming none. In–Zn and In–Ga–Zn oxides read 0.45 to 0.75, and no oxide of Hf or Zr could be checked. Other temperatures are nearly unchecked, and the cold values can be much lower still, as Si₃N₄'s was at 100 K.", "at_300_k_w_per_m_k": 1.08, "along_x_y_and_z_at_300_k_w_per_m_k": [1.11, 1.04, 1.08], "by_temperature_w_per_m_k": {"100 K": 0.488, "150 K": 0.714, "200 K": 0.879, "250 K": 0.996, "300 K": 1.08, "400 K": 1.18, "500 K": 1.24, "600 K": 1.27}}, "dielectric_response": {"method": "Perturbation theory in r²SCAN+rVV10 by our DFT code, on a shifted 2×2×2 mesh, with the ions' part from the harmonic modes at Γ. One soft mode can dominate that part in a cell.", "known_error": "These weren't themselves checked against measurements. In 356 oxide cells both constants were a median 2% above those of a method in VASP, whose static constant erred by about 25% against measured oxides. That one was 1.6 to 1.8 times too high for five of nine films with much La or Zr, and only 0.4 to 0.6 of the four highest measured constants, those of Nb₂O₅, SrTa₂O₆, LaLuO₃ and a bismuth borate.", "electronic_dielectric_constant": 4.29, "static_dielectric_constant": 18.3, "mean_born_charges_e": {"Al": 3.01, "O": -2.4, "Sc": 3.81, "Zr": 4.95}}, "run_times": ["r²SCAN+rVV10 relaxation, perturbation theory with a field and Allen–Feldman sums in our DFT code (97 atoms): 338 s on 16 vCPUs (AMD EPYC)."]}